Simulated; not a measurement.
{"formula": "Mg3NiPd2In3", "space_group": "P-62m", "property": "optical response and colour of a metal", "method": {"name": "r²SCAN", "program": "dft", "known_error": "In our tests on 21 metals, its reflectance near 633 nm missed the measured one by 4 percentage points in the median, but by 19 to 28 in copper, TiN and AuAl₂, and in an earlier test by 38 in VN."}, "notes": ["The spectrum is that of independent particles, without local fields or spin–orbit coupling. The free electrons' damping isn't calculated, but taken as 0.1 eV. The transitions between bands are smeared by 0.1 eV, and their lifetimes, which would smooth peaks and dips, are left out.", "A reflectance is a flat surface's at normal incidence, and the colour is that of its mirror reflection in daylight. They and ε are means over polarisations. The film is free-standing and has that mean ε, and the sunlight is AM1.5G. The sphere is far smaller than the wavelength, and a value for a range is a mean over photon energy. The dip is the lowest clear local minimum from 390 to 750 nm, and its place is only rough.", "The lowest plasmon is taken as the first energy at which ε₁ rises through zero with an ε₂ under 2, or under 5 if that zero is sharp. The strongest peak of energy loss can lie far higher. Over 8 eV ε₁ often grazes zero, so the plasmon can be many eV wide, and another zero could have counted. Its energy hasn't been tested against measurement."], "values": {"unscreened_plasma_energy_of_free_electrons_eV": 5.61, "least_unscreened_plasma_energy_over_polarisations_eV": 5.25, "polarisation_of_plasmon_and_onset": "none, as they are those of the mean ε", "lowest_plasmon_eV": 12.19, "interband_onset_eV": null, "reflectance_percent": {"450 nm": 56, "550 nm": 61, "633 nm": 70, "650 nm": 70}, "permittivity_at_633_nm": {"ε1": -13, "ε2": 15}, "dip_in_reflectance": {"wavelength_nm": 470, "reflectance_percent": 56}, "interband_ε2": {"0.5 eV": 88, "0.75 eV": 54, "1 eV": 37, "1.25 eV": 31, "1.5 eV": 25, "2 eV": 14, "3 eV": 13, "5 eV": 4.5}, "plasmonic_quality_−ε1/ε2_at_633_nm": 0.87, "colour_CIELAB": {"L*": 83, "a*": 5, "b*": 5, "C*": 7}, "sunlight_absorbed_by_an_opaque_piece_percent": 29, "daylight_through_a_10_nm_film_percent": 30, "width_of_hyperbolic_range_eV": 0.0, "absorption_of_a_small_sphere_in_water_um2_per_um3": {"400 to 700 nm": 18, "700 to 1350 nm": 3.6}, "mean_interband_ε2_from_800_to_2500_nm": 44}, "structure": {"cell": {"a": 7.578, "c": 3.258}, "sites": [["Mg", "3f", 0.3914, 0, 0], ["Ni", "1a", 0, 0, 0], ["Pd", "2d", "1/3", "2/3", 0.5], ["In", "3g", 0.7288, 0, 0.5]], "relaxed_in": "r²SCAN", "starting_structure": "a calculated one from the Alexandria database"}, "ground_state": {"method": "r²SCAN", "program": "dft", "energy_above_hull_meV_per_atom": 13, "magnetic_order": "none"}, "notes_on_the_results": {"notes": ["The free electrons' plasma energy is 5.61 eV (5.8 across c and 5.2 along c). With the transitions between bands, the lowest plasmon lies at 12.19 eV, where the mean ε₁ rises through zero and ε₂, with the free electrons' part, is 0.95.", "The mean ε₂ of the transitions between bands is already over 1 at 0.3 eV, the lowest energy that is looked at, so no onset is given. A clear window, in which it stays under 1 just above the plasmon, is looked for only where the plasmon lies under 5 eV.", "At 633 nm, depending on the polarisation, it reflects 68% across c and 74% along c, a contrast of 6 points.", "The absorption of a small sphere of it in water has no strong, clear peak between 0.5 and 5 eV, but rises to 121 μm² per μm³ by 5 eV. The sphere's plasmon needs ε₁ near −3.5 and a small ε₂."]}, "run_times": {"this_property": ["r²SCAN single point with independent-particle optics (9 atoms, 468 k-points, 126 bands, k·p interpolation between the k-points): 2.1 min on 4 vCPUs (AMD EPYC)."]}}